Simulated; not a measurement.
{"formula": "ScAlO3", "space_group": "Pnma", "property": "relaxed structure and ground state", "method": {"name": "PBE", "program": "dft", "in_general": "The crystal is relaxed with density functional theory in a plane-wave PAW code, using PBE, a GGA functional, with spin. DFT starts from a learned potential's guess (PET-MAD or PET-OMat) where that lies near the starting structure, and from the starting structure too where the guess goes far. A few collinear magnetic orders are tried wherever a moment survives, and the relaxation keeps the starting symmetry unless such an order lowers it. All this is at 0 K, for perfectly ordered crystals, without zero-point energy, spin–orbit coupling, a Hubbard U or long-range dispersion forces."}, "values": {"volume_Å3_per_atom": 9.54, "density_g_per_cm3": 4.18, "formation_energy_eV_per_atom": -3.232, "band_gap_eV": 4.65, "least_direct_gap_eV": 4.77, "magnetic_order": "none"}, "structure": {"cell": {"a": 5.258, "b": 7.302, "c": 4.967}, "sites": [["Sc", "4c", 0.0682, 0.25, 0.4777], ["Al", "4a", 0, 0, 0], ["O", "4c", 0.4536, 0.25, 0.6232], ["O", "8d", 0.1949, 0.563, 0.6921]], "relaxed_in": "PBE", "starting_structure": "a measured one from the Crystallography Open Database", "before_relaxation": {"space_group": "Pnma", "cell": {"a": 5.231, "b": 7.2, "c": 4.936}, "sites": [["Sc", "4c", 0.0701, 0.25, 0.4794], ["Al", "4a", 0, 0, 0], ["O", "4c", 0.455, 0.25, 0.6201], ["O", "8d", 0.1941, 0.5611, 0.6909]]}}, "measured": ["Measured at 293 K: a = 5.231 Å, b = 7.200 Å and c = 4.936 Å (Yamanaka et al., Journal of Mineralogical and Petrological Sciences 95, 182, 2000; COD 1544886). The relaxed volume is 2.6% larger. In the measured cell, the relaxed fractional coordinates put every atom within 0.02 Å of its measured place."], "notes_on_the_results": {"notes": ["Relaxed ScAlO₃: space group Pnma, 20 atoms in the primitive cell, 9.54 Å³ per atom, 4.18 g/cm³", "Neighbours: Sc has 8 O at 2.07 to 2.61 Å [1 more O at 3.05 Å]. Al has 6 O (2 at 1.90, 2 at 1.92 and 2 at 1.94 Å) [AlO₆ octahedron]. O1 has 2 Al at 1.94 Å and 2 Sc at 2.07 and 2.15 Å. O2 has 2 Al at 1.90 and 1.92 Å (142° apart) and 3 Sc (1 at 2.12, 1 at 2.33 and 1 at 2.61 Å). The shortest Sc–Al distance is 2.92 Å, Sc–Sc 3.47 Å and Al–Al 3.62 Å.", "Formation energy: −3.232 eV per atom, from hcp Sc (space group P6_3/mmc), fcc Al (space group Fm-3m) and O₂ molecules.", "Magnetism: no moments survive from a start with parallel spins.", "Band gap (PBE): 4.65 eV, indirect, from Γ to a point near k = (0, 0, 0.43). The least direct gap is 4.77 eV, at Γ. Here k is in the reciprocal axes of the conventional cell."]}, "run_times": {"this_calculation": ["PBE single point, 2 runs (20 atoms): 6 s (200 k-points) and 10 s (72 k-points, spin-polarised) on 4 vCPUs (AMD EPYC).", "PBE relaxation (20 atoms, 72 k-points, 8 steps): 30 s on 4 vCPUs (AMD EPYC).", "PBE single point with band energies, 2 runs (20 atoms, 72 k-points): 5 s (bands at 22 k-points) and 12 s (bands at 91 k-points) on 4 vCPUs (AMD EPYC).", "Together these used 4.2 vCPU-minutes."]}}